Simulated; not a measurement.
{"formula": "CaGaO2Br", "space_group": "C2/m", "property": "relaxed structure and formation energy", "method": {"name": "r²SCAN", "program": "dft", "known_error": "On oxides and halides in our tests, it missed measured formation enthalpies by 0.07 eV per atom and volumes by 1% on average. Its competing phases and elements may have used any of our builds. Put on one zero, their energies agreed within 0.13 meV per atom in nine of ten, but about one magnetic run in fifty ended in another state."}, "notes": ["A learned potential took the relaxation's first steps, and DFT finished it. No distortion of lower symmetry was looked for, except any that an order of spins or orbitals brings, so the crystal may be unstable against one.", "The hull is built from a list of measured and predicted phases of these elements, in the same method. Most of those were relaxed by a learned potential and then loosely by DFT, which in a few left the potential's cell as it was.", "A label such as O1 counts that element's sites, in the structure's order.", "Our list of phases has no other structure of this formula, so none was compared.", "The gap in r²SCAN is typically 20 to 30% too narrow, by our tests."], "structure": {"cell": {"a": 10.032, "b": 3.829, "c": 9.096, "beta": 102.7}, "sites": [["Ca", "4i", 0.1045, 0, 0.2777], ["Ga", "4i", 0.362, 0, 0.0012], ["O", "4i", 0.1867, 0, 0.05], ["O", "4i", 0.476, 0, 0.8497], ["Br", "4i", 0.1625, 0, 0.6274]], "relaxed_in": "r²SCAN", "before_relaxation": {"source": "a calculated one from the Open Quantum Materials Database", "space_group": "C2/m", "cell": {"a": 10.13, "b": 3.812, "c": 8.886, "beta": 102.97}, "sites": [["Ca", "4i", 0.1048, 0, 0.283], ["Ga", "4i", 0.3622, 0, 0.0023], ["O", "4i", 0.188, 0, 0.0547], ["O", "4i", 0.476, 0, 0.8439], ["Br", "4i", 0.1612, 0, 0.6264]]}}, "values": {"formation_energy_eV_per_atom": -2.422, "energy_above_hull_meV_per_atom": 0, "cohesive_energy_eV_per_atom": 4.81, "band_gap_eV": 4.13, "gap_is_direct": false, "least_direct_gap_eV": 4.3, "density_g_per_cm3": 4.32, "volume_Å3_per_atom": 17.04, "magnetic_order": "none", "dimensions_of_bonding": 3, "is_polar": false, "nearest_neighbours_Å": {"Ga–O": 1.87, "Ca–O": 2.29, "Ca–Br": 2.99}, "neighbours": {"Ca": "3 O (2 at 2.29 and 1 at 2.39 Å) and 4 Br (1 at 2.99, 2 at 3.00 and 1 at 3.11 Å)", "Ga": "5 O at 1.87 to 2.00 Å [distorted GaO₅ square pyramid]", "O1": "3 Ga (1 at 1.91 and 2 at 2.00 Å) and 1 Ca at 2.39 Å", "O2": "2 Ga at 1.87 and 1.98 Å (92° apart) and 2 Ca at 2.29 Å", "Br": "4 Ca (1 at 2.99, 2 at 3.00 and 1 at 3.11 Å)"}, "shortest_distances_of_other_pairs_Å": {"Ga–Ga": 2.77, "Ca–Ga": 3.25, "Ca–Ca": 3.83}, "lowest_mixture_of_other_formulas": [{"formula": "CaGa2O4", "space_group": "Pna2_1", "share_of_atoms": 0.7, "formation_energy_eV_per_atom": -2.459, "structure_is_from": "the Materials Project"}, {"formula": "CaBr2", "space_group": "R-3m", "share_of_atoms": 0.3, "formation_energy_eV_per_atom": -2.313, "structure_is_from": "Alexandria"}], "energy_above_that_mixture_meV_per_atom": -7}, "notes_on_the_results": {"notes": ["Through its 3 O and 4 Br, Ca shares edges with 5 Ca and 2 Ga, and corners with 4 Ca and 3 Ga. Through its 5 O, Ga shares edges with 2 Ca and 3 Ga, and corners with 3 Ca and 2 Ga (Ga–O–Ga 145°).", "The formation energy is relative to fcc Ca, α-Ga, O₂ molecules and solid Br₂.", "The CaBr₂ in the mixture lies 8 meV per atom below a measured form, which is in space group Pnnm (COD 4031227).", "The relaxed crystal is itself among the listed phases, one from OQMD.", "No moments survive from a start with parallel spins.", "The band gap is indirect, from the zone-boundary point k = (1, 0, −0.5) to Γ. The least direct gap lies at Γ. Here k is in the reciprocal axes of the conventional cell."]}, "run_times": {"relaxation_and_ground_state": ["The learned potential PET-MAD, first guess at the structure, which DFT may not use (10 atoms): 12 s on 4 vCPUs (AMD EPYC).", "r²SCAN single point, 2 runs (10 atoms): 12 s (60 k-points, spin-polarised) and 15 s (240 k-points) on 4 vCPUs (Intel Xeon).", "r²SCAN relaxation (10 atoms, 60 k-points, 5 steps): 13 s on 4 vCPUs (Intel Xeon).", "r²SCAN single point with band energies, 2 runs (10 atoms, 60 k-points): 7 s (bands at 10 k-points) and 21 s (bands at 112 k-points) on 4 vCPUs (Intel Xeon).", "Together these used 5.3 vCPU-minutes."]}}